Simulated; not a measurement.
{"fragment": "NH2N", "formula": "H2N2", "face": "Ir(211)", "about": "Part of a network of reactions for the thermal atomic layer deposition of Ir on itself. The slab was cut from the crystal at rev-vdW-DF2's lattice (a = 3.859 Å), and is 8.5 Å thick, with its lowest 50% of atoms held. It has (111) terraces three atoms wide, between (100) steps. In rev-vdW-DF2's tests of this slab with Cl, CO and an adatom, a finer k-mesh than the energies' moved an energy of adsorption by up to 0.008 eV (0.4%), a wider cell (where the site was the same) by 0.009 eV (0.5%), and more held layers by 0.02 eV (1.2%), where the percentages are of those energies' mean size.", "method": "Plane-wave PAW DFT. rev-vdW-DF2 made the structures and vibrations, from starts that learned potentials proposed, and r²SCAN+rVV10, optB88-vdW and RPBE are single points on those structures. optB88-vdW is close kin to rev-vdW-DF2, so their agreement shows little, and RPBE has no dispersion, so it binds large fragments too weakly. A star marks what is adsorbed. Each fragment is alone in its cell on a clean face, where a film that grows is crowded and rough. Energies are electronic, with no zero-point energy unless they say so. The slab is Ir72, with its lowest 36 atoms held, in a cell of 1.09 nm² by 25 Å, with a dipole correction. Its k-mesh is 2×2 shifted for structures and 3×3 shifted for energies, which are extrapolated from a Gaussian smearing of 0.2 eV. Each energy had a search for lower electronic states. rev-vdW-DF2's also tested for a magnet, and the other methods have spin only where it found one. Free molecules and solids were relaxed in rev-vdW-DF2 too, in cells and meshes of their own, and each method has one cutoff for them and the slab. Atoms count as bonded within 1.22 times the sum of their covalent radii plus 0.1 Å, and hollows of different stacking aren't told apart. Wavenumbers are with the slab held still, so by the reduced mass the stretch of a bond to one of its atoms is too low, by up to about half where that atom is much the lighter.", "search": "The learned potential PET-MAD relaxed 40 starts, which were made by docking it at random sites. It then tried 16 changes to the lowest. Another learned potential relaxed 96 more starts. DFT relaxed 5 of the proposed structures.", "known_errors": ["Against 9 binding energies of H, O and small molecules on Ru, Rh and Ir, derived from measurements, the mean absolute error was 0.33 eV (29% of the mean size) in rev-vdW-DF2, 0.49 (43%) in r²SCAN+rVV10, 0.33 (29%) in optB88-vdW and 0.29 (25%) in RPBE. In rev-vdW-DF2, all of them were too strong. RPBE's error is mostly that of NH₃ and two alkanes, which it binds too weakly or not at all. In rev-vdW-DF2, 7 differences between them of over 0.2 eV (0.61 on average) were 25% off, and 100% had the right sign. So rev-vdW-DF2 missed our pass mark (0.2 eV and 25%, with differences under 50% off and 85% right in sign). Trends between faces are barely tested. No measured case had a halogen, a precursor or a large ligand, or was on Mo or a compound.", "A random 75 early fragments were searched again, about three times as hard and from another seed. In rev-vdW-DF2 that found a state over 0.1 eV lower (3% of a mean formation energy) in 6 of them, by at most 0.8 eV. The larger ones among them had had about 50 to 65 starts on PET-MAD, where later ones have 112."], "first_starts_that_became_something_else_on_PET-MAD": {"N2* + 2 H*": 1}, "formation_energy_eV": {"reaction": "2 NH3(g) → NH2N* + 2 H2(g)", "rev-vdW-DF2": 0.46, "r²SCAN+rVV10": 0.54, "optB88-vdW": 0.47, "RPBE": 1.16, "range": "0.70 eV, 106% of their mean size (0.08 eV without RPBE)", "signs": "agree"}, "in_rev-vdW-DF2": {"bonded": "N to 2 Ir", "bonds_to_the_slab_Å": {"N1–Ir(s)": [1.95, 1.95]}, "own_bonds_Å": {"N1–N2": 1.31, "N2–H3": 1.02, "N2–H4": 1.02}, "bader_charge_e": -0.22, "bader_charges_e": {"N1": -0.49, "N2": -0.58, "H3": 0.42, "H4": 0.42}, "work_function_eV": {"clean": 5.53, "with_it": 4.77}, "d_band_centre_of_the_bonded_atoms_when_clean_eV": -1.9, "largest_move_of_a_slab_atom_Å": 0.11, "wavenumbers_cm-1": "37 183 309 369 414 430 495 1218 1275 1567 3354 3494", "poses_and_their_eV_above_it_on_the_structures_mesh": [["N to 2 Ir", 0.0], ["N to 2 Ir; N to 1 Ir", 0.2], ["N to 3 Ir", 0.51]], "structure_Å": "N1 0.00 0.00 1.32; N2 0.48 0.58 2.40; H3 0.08 1.49 2.65; H4 1.45 0.38 2.65; Ir(s) -1.43 0.48 0.08; Ir(s) 0.76 -1.30 0.08"}, "run_times": ["a search for a fragment's poses with the learned potential PET-MAD (76 atoms): 153 s on 16 vCPUs (AMD EPYC).", "relaxations with a learned potential, and not DFT (76 atoms): 11 s on one shared H100.", "rev-vdW-DF2 relaxation of a slab, 6 runs (72 to 76 atoms): 37 to 278 s each on 16 vCPUs (AMD EPYC, Intel Xeon).", "rev-vdW-DF2 single point on a slab, with a search for lower electronic states, 3 runs (72 to 76 atoms): 23 to 376 s each on 16 vCPUs (AMD EPYC).", "r²SCAN+rVV10 single point on a slab, with a search for lower electronic states, 2 runs (72 to 76 atoms): 120 to 257 s each on 16 vCPUs (AMD EPYC, Intel Xeon).", "optB88-vdW single point on a slab, with a search for lower electronic states, 2 runs (72 to 76 atoms): 48 to 58 s each on 16 vCPUs (AMD EPYC).", "RPBE single point on a slab, with a search for lower electronic states, 2 runs (72 to 76 atoms): 37 to 44 s each on 16 vCPUs (AMD EPYC).", "rev-vdW-DF2 force constants of an adsorbate by finite differences in the DFT code (76 atoms): 594 s on 16 vCPUs (Intel Xeon)."]}